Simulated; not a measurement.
{"formula": "Rb2NaUBr6", "space_group": "P2_1/c", "property": "band gap", "method": {"name": "HSE06, without phonons or spin–orbit coupling", "program": "dft", "known_error": "We have no test on such magnets, and in our tests on four magnetic dioxides of actinides HSE06 missed the measured gap by 0.3 eV on average."}, "notes": ["The least direct gap is taken within one spin.", "Spin–orbit coupling, which is left out, splits a partly filled f shell, and may change this gap markedly.", "Coordinates of k are in the reciprocal axes of the conventional cell.", "The remaining notes are on the crystal's structure and ground state.", "The ground state's moments on uranium are the spins alone, without the orbital moments that spin–orbit coupling brings. The real moments on uranium, and their order, may be quite different, or they may vanish.", "r²SCAN+U can choose the wrong magnetic order, or give one to a crystal that really has none."], "caution": "The crystal's structure or ground state is in some doubt; see the notes after the results.", "values": {"band_gap_eV": 3.11, "gap_type": "indirect, but nearly direct", "valence_top_at": "zone-boundary point k = (0.5, 0, 0)", "conduction_bottom_at": "Γ", "least_direct_gap_eV": 3.12, "least_direct_gap_at": "Γ", "band_gap_with_spin_orbit_eV": null, "sizes_of_the_largest_moments_within_atomic_spheres_μB": {"U": 2.78}}, "structure": {"cell": {"a": 7.832, "b": 8.245, "c": 13.675, "beta": 124.31}, "sites": [["Rb", "4e", 0.2249, 0.0723, 0.7487], ["Na", "2a", 0, 0, 0], ["U", "2d", 0.5, 0, 0.5], ["Br", "4e", 0.1506, 0.1963, 0.4533], ["Br", "4e", 0.261, 0.7031, 0.4536], ["Br", "4e", 0.3425, 0.0209, 0.25]], "relaxed_in": "r²SCAN+U (U = 1 eV on uranium)", "starting_structure": "a calculated one from the Alexandria database"}, "ground_state": {"method": "r²SCAN+U", "program": "dft", "energy_above_hull_meV_per_atom": 15, "band_gap_eV": 2.63, "band_gap_with_spin_orbit_eV": 2.41, "magnetic_order": "ferromagnetic", "kind_of_order_is_decided_in_this_method": false}, "notes_on_the_results": {"notes": ["Both edges belong to the majority spin.", "HSE06 with spin–orbit coupling isn't set up here for magnets. The change that the coupling makes in r²SCAN+U would leave a gap of 2.89 eV, but what it does to this partly filled shell there needn't hold in HSE06.", "The remaining notes are on the crystal's structure and ground state.", "The magnetic order is undecided, since the lowest states are too close to rank with confidence. The spins lie 7.8 Å or more apart and hardly couple, so they would be paramagnetic at all but the lowest temperatures."]}, "run_times": {"this_property": ["HSE06 single point with band energies, 2 runs (20 atoms, 12 k-points, bands at 7 k-points, spin-polarised): 9.9 to 10 min each on 32 vCPUs (Intel Xeon).", "PBEsol+U single point, 2 runs (20 atoms, 4 k-points, spin-polarised): 26 s to 4.7 min each on 4 vCPUs (Intel Xeon).", "PBEsol+U search for the lowest filling of the orbitals (20 atoms, 4 k-points, spin-polarised, light settings): 4.6 min on 4 vCPUs (Intel Xeon).", "Together these used 11 vCPU-hours."]}}